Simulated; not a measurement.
{"subject": "Diffusion of one B adatom on W(211)", "series": ["Adatoms on W(211), in which the adatom changes", "B adatoms on metals' bcc (211) faces, in which the substrate's metal changes"], "substrate": "The cell has W₈₄ and one adatom, in 10.93 × 13.38 Å at 90°, and is 23.1 Å high. It was cut from the bcc crystal (a = 3.154 Å in PBEsol), with close-packed rows along x, and its lowest 36 atoms are held. The clean slab was relaxed in each semilocal method, also from one random shake, which found nothing lower by over 0.02 eV. No other reconstruction was tried, whatever the real face does.", "method": {"PBEsol": "Plane-wave PAW in the DFT code, with a cutoff of 420 eV (the middle of a smooth one), 3 × 3 k-points centred on Γ, Gaussian smearing of 0.15 eV extrapolated to zero, and a dipole correction. Sites and saddles were run without spin, unless a test of each found a lower magnetic state. Each site and saddle is converged to 0.03 eV/Å on DFT's own forces, and each saddle's DFT curvature along its path is negative or nearly zero, unless a doubt says otherwise. Forces had an SCF tolerance of 1e-6 eV an atom, which is looser than the default. Each energy had the default, and the program's search for lower electronic states. In a magnetic slab that search keeps the order of the slab's moments.", "r²SCAN+rVV10": "Converged in the same way at its own lattice constant (+0.2%), with a cutoff of 450 eV. Its points began at PBEsol's, and it had no search of its own for other sites or paths.", "RPBE": "Converged in the same way at its own lattice constant (+1.4%), with a cutoff of 420 eV. Its points began at PBEsol's, and it had no search of its own for other sites or paths.", "search": "The learned potential PET-MAD-S v1.6.0, corrected to this case's 31 PBEsol points, proposed the structures. From 9 unlike places it found 1 site and traced 3 paths between sites. Exchange with the surface's atoms isn't covered. Every energy here is DFT's, but which sites a saddle joins, and the stability of each point in other directions, rest on that corrected potential.", "left_out": "The energies have no zero-point or thermal part, and no spin–orbit coupling. The cell is neutral, and the surface has no defects but those named."}, "known_errors": ["Against 87 measured barriers on flat faces, mostly of metals, r²SCAN+rVV10's median error is 26% (0.08 eV), more often too high than too low, which misses our mark of 20%. Between cases that share an adatom or a substrate and differ by over 0.1 eV, it has the right order in 169 of 186 pairs, with a mean error of 47% of the mean difference. The measurements have errors too, and those of different laboratories sometimes differ severalfold. On the 67 that all three have, the median errors are 25% in r²SCAN+rVV10, 26% in PBEsol and 19% in RPBE.", "Against 26 measured adsorption energies of metal atoms, nearly all on metals, r²SCAN+rVV10's median error is 26% (0.53 eV; always guessing the measured median gives 15%), and it binds too strongly in 21. That misses our mark of 10%.", "A harder search from other starts, begun on another potential, was made for 24 random cases of this sort. It changed none of 31 barriers by over 0.03 eV, and 2 more had a value in only one of the searches. Rearranged structures are only met by chance, and it met one over 0.1 eV below the usual search's lowest in 1 of those cases. In one its lowest site was 1.6 eV (20%) higher.", "In 15 random cases on flat metals, two more layers with a finer k-mesh and more vacuum changed barriers by a mean of 0.01 eV (2% of their mean size) and at most 0.03 eV, and adsorption energies by a mean of 0.04 eV (1% or less of their mean size) and at most 0.14 eV. In 1 case the larger cell gave no barrier. In one more the two cells' lowest sites were unlike structures, 2.8 eV apart.", "In 11 random cases on flat metals, a wider cell changed barriers by a mean of 0.01 eV (3% of their mean size) and at most 0.07 eV, and adsorption energies by a mean of 0.04 eV (1% of their mean size) and at most 0.11 eV. In one more the two cells' lowest sites were unlike structures, 1.1 eV apart."], "meanings": "An adsorption energy is from the clean slab and the free atom, and is negative where the atom binds. A barrier for hopping is the highest saddle on the lowest route that was found from the adatom's lowest site to a copy of it, less that site's energy. A structure counts as rearranged, and not as a site, if an atom of the slab has left its place, or if the adatom lies over 2 Å below where it would touch the slab from above (by covalent radii).", "doubts": ["Some of these results are doubtful; see the notes after them."], "energies_eV": {"barrier for hopping, in the easiest direction": {"PBEsol": 0.983, "r²SCAN+rVV10": 1.003, "RPBE": 0.959}, "barrier for hopping, in any other direction": {"PBEsol": 1.563, "r²SCAN+rVV10": 1.66, "RPBE": 1.463}, "adsorption energy": {"PBEsol": -6.863, "r²SCAN+rVV10": -6.561, "RPBE": -6.007}}, "agreement_between_methods": ["The barrier for hopping spans 0.044 eV among these 3 methods, or 4% of their mean size.", "The adsorption energy spans 0.856 eV among these 3 methods, or 13% of their mean size.", "They agree on the sign of each energy that more than one of them gives."], "rates_per_second": {"about": "At 25, 100, 250 and 400 °C, for crossing one copy of that saddle from the site that its barrier counts from, by transition-state theory with no tunnelling or recrossing. Every method takes PBEsol's prefactors, which treat the adatom alone, on a held slab, as a quantum harmonic oscillator. The prefactors haven't been checked against measurements, and an error of 0.1 eV in a barrier changes a rate 49-fold at 25 °C and 5.6-fold at 400 °C.", "hopping, in the easiest direction": {"prefactor": "1.6e13, 1.5e13, 1.4e13, 1.4e13 (from vibrations of 10.8, 11.1 and 15.5 THz at the site, and 8.0 and 17.1 THz across the saddle)", "PBEsol": "3.8e-4, 7.8e-1, 4.8e3, 6.1e5", "r²SCAN+rVV10": "1.7e-4, 4.2e-1, 3.1e3, 4.3e5", "RPBE": "9.6e-4, 1.7e0, 8.2e3, 9.2e5", "fastest_over_slowest": "5.5, 3.9, 2.7, 2.1"}, "hopping, in any other direction": {"prefactor": "1.6e13, 1.5e13, 1.4e13, 1.4e13 (assumed to be that for hopping in the easiest direction, so these rates may be tenfold off or more)", "PBEsol": "5.9e-14, 1.1e-8, 1.2e-2, 2.8e1", "r²SCAN+rVV10": "1.4e-15, 5.6e-10, 1.4e-3, 5.2e0", "RPBE": "2.9e-12, 2.6e-7, 1.1e-1, 1.6e2", "fastest_over_slowest": "2.1e3, 4.6e2, 79, 30"}}, "routes_in_PBEsol": {"barrier for hopping, in the easiest direction": "The route runs along the close-packed rows. On the corrected potential the route has 1 move, of 2.7 Å, and advances by (-2.7, 0.0) Å.", "barrier for hopping, in any other direction": "The route runs across the close-packed rows. On the corrected potential the route has 1 move, of 4.5 Å, and advances by (0.0, -4.5) Å. At its highest saddle it is mostly the surface's atoms that move."}, "sites_and_saddles_in_PBEsol": {"lowest site": {"nearest_neighbours_A": "1 W at 2.17, 3 W at 2.29", "height_over_the_clean_slab's_outermost_atom_A": 0.57, "most_displaced_atom_of_the_slab": "W, by 0.12 Å", "adatom's_Bader_charge_e": -0.73, "adatom's_Hirshfeld_moment_muB": 0.0, "change_in_the_work_function_eV": 0.09, "atoms_around_the_adatom_A": "B 0.00 0.00 0.00; W 1.25 0.00 -1.77; W -0.55 2.16 -0.52; W -0.55 -2.16 -0.52; W -1.59 0.00 -1.65; W 2.16 2.18 -0.56; W 2.16 -2.18 -0.56; W 0.24 2.23 -2.96; W 0.24 -2.23 -2.96; W -3.29 2.25 -0.57; W -3.29 -2.25 -0.57"}, "saddle of the hop in the easiest direction": {"energy_over_the_lowest_site_eV": 0.983, "nearest_neighbours_A": "1 W at 2.14, 2 W at 2.34", "height_over_the_clean_slab's_outermost_atom_A": 0.84, "most_displaced_atom_of_the_slab": "W, by 0.20 Å", "adatom's_Bader_charge_e": -0.63, "adatom's_Hirshfeld_moment_muB": 0.0, "change_in_the_work_function_eV": 0.17, "adatom's_rough_share_of_the_motion_along_the_path": 0.93, "atoms_around_the_adatom_A": "B 0.00 0.00 0.00; W -0.10 0.00 -2.14; W 0.82 2.06 -0.77; W 0.82 -2.06 -0.77; W -1.85 2.16 -0.81; W -1.85 -2.16 -0.81; W 2.65 0.00 -1.98; W -2.84 0.00 -1.96; W -1.05 2.25 -3.23; W -1.05 -2.25 -3.23"}, "saddle of the hop in another direction": {"energy_over_the_lowest_site_eV": 1.563, "place": "beneath the surface", "nearest_neighbours_A": "1 W at 1.96, 2 W at 2.11, 2 W at 2.24, 1 W at 2.28", "height_over_the_clean_slab's_outermost_atom_A": -0.75, "most_displaced_atom_of_the_slab": "W, by 0.83 Å", "adatom's_Bader_charge_e": -0.99, "adatom's_Hirshfeld_moment_muB": 0.0, "change_in_the_work_function_eV": -0.06, "adatom's_rough_share_of_the_motion_along_the_path": 0.02, "atoms_around_the_adatom_A": "B 0.00 0.00 0.00; W 1.54 0.00 1.22; W -1.15 0.00 -1.77; W -1.99 0.00 0.72; W -0.11 -2.21 -0.33; W -0.11 2.21 -0.33; W 1.68 0.00 -1.54; W 2.63 -2.22 -0.28; W 2.63 2.22 -0.28; W -2.86 -2.24 -0.37; W -2.86 2.24 -0.37; W 0.78 -2.22 -2.93; W 0.78 2.22 -2.93; W 3.90 0.00 0.79; W -3.81 0.00 -1.68"}}, "clean_surface": {"work_function_eV": {"PBEsol": 4.35, "r²SCAN+rVV10": 4.4, "RPBE": 4.12}, "top_layer's_d_band_centre_from_the_Fermi_level_eV": {"PBEsol": {"W": -0.02}}, "largest_Hirshfeld_moment_of_an_atom_muB": {"PBEsol": 0.0, "r²SCAN+rVV10": 0.44, "RPBE": 0.0}}, "free_atom": {"moment_muB": {"PBEsol": 1.0, "r²SCAN+rVV10": 1.0, "RPBE": 1.0}}, "notes_on_the_results": {"doubts": ["The saddle of the hop in another direction lies beneath the surface.", "For the lowest site, saddle of the hop in the easiest direction, saddle of the hop in another direction and clean slab, the program warned in r²SCAN+rVV10 that it couldn't confirm the electronic state as the lowest.", "The clean slab is magnetic in r²SCAN+rVV10 (up to 0.44 μB on an atom), but not in PBEsol and RPBE. That magnetism may be an error of the functional, which its values then carry."]}, "run_times": ["r²SCAN+rVV10 relaxation of a bulk metal in the DFT code (1 atoms): 9 s on 8 vCPUs (AMD EPYC).", "r²SCAN+rVV10 relaxation of a clean slab (84 atoms): 4,214 s on 16 vCPUs (AMD EPYC).", "PBEsol relaxation of a bulk metal in the DFT code (1 atoms): 8 s on 8 vCPUs (AMD EPYC).", "PBEsol relaxation of a clean slab, 2 runs (84 atoms): 179 to 301 s each on 16 vCPUs (AMD EPYC).", "search for sites and paths on the learned potential PET-MAD-S v1.6.0 (85 atoms): 114 s on 8 vCPUs (Intel Xeon).", "PBEsol single points that steer the search in the DFT code, 3 runs (85 atoms): 14 to 24 s each on one H100.", "search for sites and paths on the learned potential PET-MAD-S v1.6.0, corrected to the DFT points so far, 4 runs (85 atoms): 160 to 1,045 s each on 8 vCPUs (AMD EPYC, Intel Xeon).", "PBEsol points that settle a minimum, and its search for lower states, in the DFT code (85 atoms): 35 s on one H100.", "PBEsol points that settle a saddle, and its search for lower states, in the DFT code, 4 runs (85 atoms): 55 to 79 s each on one H100.", "PBEsol single point of a clean slab, with the search for lower states, in the DFT code (84 atoms): 324 s on 16 vCPUs (AMD EPYC).", "PBEsol states of a free atom in the DFT code (1 atoms): 43 s on 8 vCPUs (AMD EPYC).", "PBEsol single points for the adatom's vibrations in the DFT code, 2 runs (85 atoms): 23 to 29 s each on one H100.", "r²SCAN+rVV10 single point of a clean slab, with the search for lower states, in the DFT code (84 atoms): 3,521 s on 16 vCPUs (AMD EPYC).", "r²SCAN+rVV10 states of a free atom in the DFT code (1 atoms): 117 s on 8 vCPUs (AMD EPYC).", "r²SCAN+rVV10 points that settle a minimum, and its search for lower states, in the DFT code (85 atoms): 163 s on one H100.", "r²SCAN+rVV10 points that settle a saddle, and its search for lower states, in the DFT code, 2 runs (85 atoms): 129 to 131 s each on one H100.", "RPBE relaxation of a bulk metal in the DFT code (1 atoms): 7 s on 8 vCPUs (AMD EPYC).", "RPBE relaxation of a clean slab, 2 runs (84 atoms): 270 to 388 s each on 16 vCPUs (AMD EPYC).", "RPBE single point of a clean slab, with the search for lower states, in the DFT code (84 atoms): 469 s on 16 vCPUs (AMD EPYC).", "RPBE states of a free atom in the DFT code (1 atoms): 189 s on 8 vCPUs (Intel Xeon).", "RPBE points that settle a minimum, and its search for lower states, in the DFT code (85 atoms): 34 s on one H100.", "RPBE points that settle a saddle, and its search for lower states, in the DFT code, 2 runs (85 atoms): 49 to 52 s each on one H100."]}